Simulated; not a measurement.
{"material": "amorphous Si₆₅B₂₅Mg₁₀ oxynitride with 59% N", "family": "silicate glasses and oxynitrides", "design": {"base": "Si", "second": "Mg", "second_percent": 10, "third": "B", "third_percent": 25, "fourth": null, "fourth_percent": 0, "nitrogen": 59}, "nominal_atomic_percent": {"B": 10.55, "Mg": 4.22, "N": 34.11, "O": 23.71, "Si": 27.42}, "method": "One cell of this glass, which learned potentials quenched from the melt and DFT then relaxed. One cell's values scatter about the glass's. Springs kept the hot anions from pairing. So fast a quench leaves more disorder than a real glass has, and the composition may really crystallise or unmix. VASP then calculated the cells in r²SCAN+rVV10 at one k-point, without spin. A cell counts as relaxed if no force is over 0.15 eV/Å. A learned potential proposes how the ions follow a strain or a field, and directions in which it slides are pinned. That can leave one cell's modulus a fifth too high. The moduli are Voigt's averages, an upper bound. Neighbours are counted within 1.32 times the cation's usual distance to its three nearest anions, and their means are over the cations. The mean bond length averages each kind of bond's median. The formation energy is from the elements' crystals and molecules, whose runs had their own cutoff and k-meshes, with no correction. The electrons' responses are plain r²SCAN's. The spectrum is of independent electrons on a finer mesh, with the empty bands raised by HSE06's shift. Tauc's line is fitted where α is 30,000 to 200,000 per cm, and no gap is given where it ends well below the cells' lowest transitions. The index is at 633 nm, from ε∞ in a finite field, with that spectrum's dispersion.", "check_against_measurements": {"summary": "Against measurements on dense films and bulk glasses of oxides and oxynitrides, this method's mean error, and its root-mean-square error in a change, were: density 1% low and 5% (45 cases); Young's modulus 18% low and 21% (29 cases); index 1% high and 3% (34 cases); dielectric constant κ 3% low and 37% (76 cases); Tauc gap 13% low and 23% (31 cases, and 1 with no value). Over amorphous materials of all sorts, they were 1% high and 2% for 50 bond lengths, and 1% high and 13% for 53 coordination numbers. No formation energy or thermal conductivity was compared.", "properties": {"density": {"bar": "met", "least_change_taken_as_resolved": "12%"}, "Young's modulus": {"bar": "missed, with an error in a change of 21% (23% among films), against a bar of 11% and 64% for predicting no change", "least_change_taken_as_resolved": "26%"}, "refractive index": {"bar": "missed, with an error in a change of 4.1% among films, against a bar of 3.5% and 19% for predicting no change", "least_change_taken_as_resolved": "7%"}, "dielectric constant κ": {"bar": "missed, with an error in a change of 37% (45% among films), against a bar of 15% and 90% for predicting no change", "least_change_taken_as_resolved": "45%"}, "Tauc gap": {"bar": "missed, with an error in a change of 23%, against a bar of 9% and 39% for predicting no change", "least_change_taken_as_resolved": "26%"}, "mean bond length": {"bar": "missed, with an error in a change of 2.7% among films, against a bar of 2% and 22% for predicting no change", "least_change_taken_as_resolved": "4%"}, "mean coordination number": {"bar": "missed, with an error in a change of 13% (15% among films), against a bar of 10% and 69% for predicting no change", "least_change_taken_as_resolved": "17%"}}}, "caution": "Some of these results are doubtful; see the notes after them.", "atoms_in_the_cell": {"B": 11, "Mg": 4, "N": 35, "O": 24, "Si": 28}, "density_g_per_cm3": 2.626, "youngs_modulus_gpa": 150.922, "mean_coordination": 3.767, "mean_bond_length_angstrom": 1.68, "formation_energy_ev_per_atom": -1.733, "bulk_modulus_gpa": 99.182, "shear_modulus_gpa": 60.544, "failures": [], "structure_from_the_learned_potential": {"cubic_cell_side_angstrom": 10.587, "positions_angstrom": {"B": [[2.486, 3.466, 8.8], [2.865, 6.436, 10.425], [3.351, 8.998, 2.783], [9.252, 3.765, 9.686], [5.834, 1.389, 9.652], [2.485, 7.333, 4.819], [7.212, 4.776, 8.473], [9.365, 2.478, 1.209], [0.767, 7.032, 9.042], [3.217, 4.797, 1.619], [9.83, 0.219, 0.054]], "Mg": [[5.974, 8.038, 1.785], [8.977, 6.431, 7.353], [1.449, 8.873, 0.811], [0.765, 8.821, 3.668]], "N": [[6.06, 6.281, 0.465], [0.728, 1.676, 6.934], [9.979, 3.504, 0.359], [4.319, 9.058, 1.73], [7.408, 4.748, 1.816], [8.938, 1.108, 0.828], [3.431, 7.926, 3.948], [3.236, 6.207, 1.239], [9.413, 9.088, 3.26], [4.501, 4.072, 1.767], [1.468, 6.855, 10.356], [6.416, 9.92, 7.392], [1.732, 4.509, 1.798], [2.55, 1.992, 8.876], [8.175, 4.775, 9.605], [6.444, 1.874, 1.968], [2.431, 6.013, 5.441], [2.629, 10.09, 10.279], [2.834, 3.851, 7.391], [0.109, 0.698, 9.559], [2.158, 9.909, 2.675], [8.626, 7.231, 0.803], [7.393, 4.532, 6.997], [5.521, 0.016, 10.04], [6.024, 5.556, 8.479], [9.278, 3.093, 5.735], [1.477, 1.782, 0.99], [3.961, 1.158, 1.445], [4.907, 5.972, 5.849], [9.988, 7.369, 8.847], [7.108, 3.424, 4.224], [9.882, 9.38, 0.424], [5.73, 6.502, 3.142], [7.305, 7.267, 6.702], [10.373, 5.686, 6.204]], "O": [[9.119, 2.773, 2.516], [5.29, 8.11, 9.181], [7.753, 8.937, 9.442], [0.82, 3.334, 4.759], [1.556, 6.903, 7.913], [3.273, 1.367, 6.087], [5.108, 1.432, 4.27], [0.829, 7.375, 2.319], [3.694, 6.218, 9.4], [10.143, 0.665, 4.671], [5.77, 8.526, 4.971], [7.723, 0.668, 3.535], [1.315, 7.987, 5.358], [2.56, 1.855, 3.595], [6.779, 1.633, 8.706], [8.889, 0.698, 7.569], [9.365, 5.005, 3.815], [3.895, 3.674, 4.965], [8.127, 9.665, 5.555], [1.837, 4.076, 9.836], [9.524, 3.021, 8.586], [6.955, 1.809, 6.175], [5.351, 2.533, 10.233], [7.412, 9.561, 1.603]], "Si": [[10.193, 4.443, 5.132], [6.293, 5.937, 6.809], [1.494, 6.229, 1.468], [10.132, 1.536, 8.188], [5.266, 6.539, 9.574], [6.239, 9.387, 9.01], [2.458, 0.978, 2.233], [7.572, 0.621, 1.768], [4.976, 2.464, 1.229], [7.643, 3.274, 5.89], [4.97, 7.162, 4.458], [5.748, 5.345, 1.963], [6.505, 1.932, 3.687], [7.745, 5.751, 0.479], [8.895, 10.264, 4.296], [3.695, 2.101, 4.704], [1.137, 6.591, 6.378], [1.792, 0.923, 10.023], [4.113, 10.273, 0.524], [1.111, 3.419, 0.633], [6.877, 8.768, 6.148], [2.371, 2.121, 7.187], [10.566, 2.056, 5.439], [8.267, 4.068, 3.086], [9.099, 8.185, 9.955], [7.278, 0.8, 7.407], [8.92, 8.685, 1.744], [3.524, 4.852, 6.037]]}}, "structure_relaxed_by_dft": {"cubic_cell_side_angstrom": 10.588, "positions_angstrom": {"B": [[2.487, 3.472, 8.816], [2.873, 6.444, 10.422], [3.358, 8.998, 2.78], [9.26, 3.769, 9.678], [5.837, 1.398, 9.651], [2.486, 7.328, 4.812], [7.214, 4.774, 8.47], [9.361, 2.475, 1.204], [0.777, 7.054, 9.037], [3.215, 4.794, 1.643], [9.819, 0.226, 0.044]], "Mg": [[5.973, 8.026, 1.786], [8.982, 6.448, 7.359], [1.446, 8.878, 0.82], [0.767, 8.829, 3.673]], "N": [[6.065, 6.277, 0.471], [0.726, 1.672, 6.936], [9.975, 3.505, 0.357], [4.326, 9.058, 1.726], [7.419, 4.749, 1.823], [8.921, 1.112, 0.81], [3.43, 7.913, 3.936], [3.226, 6.202, 1.235], [9.414, 9.098, 3.262], [4.499, 4.069, 1.779], [1.474, 6.881, 10.353], [6.408, 9.918, 7.391], [1.725, 4.508, 1.824], [2.54, 1.995, 8.885], [8.179, 4.774, 9.603], [6.442, 1.879, 1.971], [2.428, 6.008, 5.439], [2.627, 10.088, 10.283], [2.848, 3.851, 7.399], [0.1, 0.694, 9.552], [2.154, 9.904, 2.669], [8.643, 7.229, 0.803], [7.384, 4.525, 6.986], [5.535, 0.023, 10.044], [6.038, 5.573, 8.475], [9.281, 3.092, 5.727], [1.464, 1.771, 0.998], [3.955, 1.156, 1.441], [4.902, 5.981, 5.851], [9.994, 7.377, 8.844], [7.111, 3.428, 4.219], [9.889, 9.388, 0.433], [5.744, 6.506, 3.149], [7.31, 7.269, 6.694], [10.375, 5.683, 6.225]], "O": [[9.138, 2.764, 2.52], [5.29, 8.112, 9.197], [7.762, 8.939, 9.44], [0.836, 3.345, 4.779], [1.566, 6.935, 7.903], [3.269, 1.369, 6.094], [5.106, 1.427, 4.266], [0.823, 7.378, 2.319], [3.703, 6.185, 9.405], [10.147, 0.67, 4.666], [5.765, 8.534, 4.972], [7.718, 0.663, 3.537], [1.302, 7.983, 5.351], [2.56, 1.846, 3.6], [6.775, 1.642, 8.692], [8.883, 0.7, 7.562], [9.377, 5.008, 3.819], [3.902, 3.669, 4.971], [8.123, 9.676, 5.559], [1.846, 4.077, 9.864], [9.527, 3.027, 8.573], [6.955, 1.798, 6.155], [5.347, 2.539, 10.236], [7.404, 9.558, 1.606]], "Si": [[10.2, 4.449, 5.14], [6.295, 5.94, 6.801], [1.487, 6.229, 1.462], [10.128, 1.536, 8.185], [5.268, 6.535, 9.58], [6.243, 9.388, 9.014], [2.452, 0.974, 2.232], [7.562, 0.623, 1.757], [4.971, 2.462, 1.234], [7.645, 3.268, 5.879], [4.968, 7.166, 4.457], [5.755, 5.34, 1.974], [6.505, 1.934, 3.688], [7.756, 5.748, 0.481], [8.894, 10.27, 4.3], [3.695, 2.095, 4.708], [1.139, 6.595, 6.374], [1.781, 0.915, 10.023], [4.118, 10.272, 0.52], [1.104, 3.42, 0.657], [6.875, 8.77, 6.148], [2.367, 2.124, 7.197], [10.574, 2.059, 5.442], [8.282, 4.062, 3.086], [9.113, 8.195, 9.96], [7.272, 0.797, 7.398], [8.92, 8.689, 1.749], [3.528, 4.853, 6.037]]}}, "notes_on_the_results": {"known_limit": "Over the 6 cells of amorphous Si₆₅B₂₅Mg₁₀ oxynitride with 59% N, 6 of the 63 B atoms have only two neighbours. The learned potential's fast quench often leaves such atoms, so boron's coordination here, and the properties that depend on it, needn't be a real glass's."}, "run_times": ["melt and quench on the learned potential PET-MAD-S 1.6 (with VASP's single points, to correct its pressure), 6 runs (97 to 102 atoms): 5,933 to 6,905 s each on 4 vCPUs (AMD EPYC).", "r²SCAN+rVV10 relaxation in VASP, 6 runs (97 to 102 atoms): 182 to 681 s each on 16 vCPUs (AMD EPYC, Intel Xeon).", "r²SCAN response to a field in VASP, 4 runs (97 to 102 atoms): 558 to 698 s each on 16 vCPUs (AMD EPYC, Intel Xeon).", "r²SCAN+rVV10 force constants in VASP, 4 runs (97 to 102 atoms): 345 to 783 s each on 16 vCPUs (AMD EPYC, Intel Xeon).", "r²SCAN+rVV10 elastic constants in VASP, 6 runs (97 to 102 atoms): 551 to 1,126 s each on 16 vCPUs (AMD EPYC, Intel Xeon).", "HSE06 levels in VASP, 4 runs (97 to 102 atoms): 68 to 148 s each on 16 vCPUs (AMD EPYC, Intel Xeon).", "r²SCAN optical spectrum in VASP, 4 runs (97 to 102 atoms): 353 to 598 s each on 16 vCPUs (AMD EPYC, Intel Xeon)."]}